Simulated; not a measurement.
{"formula": "Sr4SeS3", "space_group": "C2/m", "property": "point defect", "of": {"defect": "Co on Sr's site", "site": ["Sr", "4i", 0.3714, 0, 0.129]}, "method": {"name": "r²SCAN+rVV10 supercell at one k-point, searched from several starting structures in PBEsol, corrected for its size, and set against HSE06's band edges", "program": "VASP 6.6.1, with our DFT code for the band edges and the permittivity, and pydefect 0.10.1 for the correction", "known_error": "Twenty-nine levels of Ti to Cu, nearly all in tetrahedral semiconductors, were 0.2 eV from measured ones on average, but both in gaps of over 3.5 eV were 0.8 too high; formation energies were 0.5 eV off for Schottky and Frenkel pairs, nearly all in halides, and a like calculation of neutral oxygen vacancies was 0.8 eV off."}, "notes": ["The remaining notes are on the crystal's structure and ground state.", "The gap in r²SCAN+rVV10 is typically 20 to 30% too narrow, by our tests."], "caution": "Some of these results are doubtful; see the notes after them.", "structure": {"cell": {"a": 14.241, "b": 4.293, "c": 7.44, "beta": 100.04}, "sites": [["Sr", "4i", 0.1255, 0, 0.3804], ["Sr", "4i", 0.3714, 0, 0.129], ["Se", "2a", 0, 0, 0], ["S", "2d", 0, 0.5, 0.5], ["S", "4i", 0.2514, 0, 0.7491]], "relaxed_in": "r²SCAN+rVV10", "starting_structure": "a calculated one from the Materials Project"}, "values": {"host_band_gap_eV": 3.27, "stable_charges": [3, 1, 0, -1], "further_charges_may_be_stable": true, "transition_levels": [{"charges": "+3/+1", "above_valence_band_eV": 0.08, "below_conduction_band_eV": 3.19}, {"charges": "+1/0", "above_valence_band_eV": 0.31, "below_conduction_band_eV": 2.97}, {"charges": "0/-1", "above_valence_band_eV": 2.0, "below_conduction_band_eV": 1.28}], "formation_energy_with_fermi_level_at_valence_band_top_eV": {"+3": 1.27, "+2": 1.43, "+1": 1.44, "0": 1.74, "-1": 3.74}, "formation_energy_with_fermi_level_in_mid_gap_eV": 1.74, "growth_for_these_energies": {"favours_the_defect": "most", "chemical_potentials_from_elements_at_0_K_eV": {"Co": 0.0, "Sr": -3.99}, "in_equilibrium_with": ["the phases into which the crystal would decompose, in its place", "solid SrS from the Materials Project", "solid CoS from our own calculations"]}, "unpaired_electrons": {"+3": 4, "+1": null, "0": 3, "-1": 2}, "capture_of_a_carrier": {"charge_before": -1, "captures": "hole", "zero_phonon_line_eV": 2.0, "relaxation_energy_eV": 0.53, "mean_phonon_energy_meV": 23, "huang_rhys_factor": null, "classical_barrier_to_nonradiative_capture_eV": 1.01, "emission_peak_if_radiative_eV": 1.47, "emission_width_at_300_K_eV": 0.4}}, "ground_state": {"method": "r²SCAN+rVV10", "program": "our DFT code", "energy_above_hull_meV_per_atom": 5, "magnetic_order": "none"}, "notes_on_the_results": {"notes": ["Charges from +3 to −3 were calculated, in a supercell of 48 atoms whose images lie 11.4 Å apart. There, at one mean-value k-point, away from Γ, VASP relaxed 48 defect structures with PBEsol, and then, with r²SCAN+rVV10, the best at each charge that the defect held. A relaxation stops, often at its first step in the second functional, once it is predicted to gain under 4 meV more in the first or 8 meV in the second, and that gain is counted. One that runs out of steps may have up to 50 meV left. The size correction (after Kumagai and Oba) uses a static permittivity of 10.3. Of two sites it is on the one that is lowest at a charge of +1, by 0.16 eV in PBEsol. Its other charges were started only there, and on another site its levels may differ.", "Aligned by the mean electrostatic potential, HSE06's valence-band top lies 0.37 eV below r²SCAN+rVV10's, and its conduction-band bottom 0.21 eV above r²SCAN+rVV10's, whose gap is 2.70 eV with the supercell's settings. Unless it is said below, a deep level stays put while those edges move, so its depth changes by that edge's shift.", "The level (+3/+1) takes more than one electron at once, but there the charge +2 lies 0.08 eV higher, so near that a negative U isn't shown.", "At a charge of +1, with four unpaired electrons and 79% of the atoms' spin on one Co, it has 3 S at 2.30 to 2.52 Å and 2 Se at 2.85 to 2.95 Å, where Sr had 4 S at 3.01 to 3.04 Å and 2 Se at 3.08 Å (of which 1 S is now 3.66 Å away), and lies 0.5 Å off the site. At a charge of 0, with three unpaired electrons and 92% of the atoms' spin on one Co, it has 3 S at 2.36 Å, where Sr had 4 S at 3.01 to 3.04 Å and 2 Se at 3.08 Å (of which 2 Se are now 3.63 Å away and 1 S is now 3.81 Å away), and lies 0.9 Å off the site. At a charge of +3, with four unpaired electrons and 74% of the atoms' spin on one Co, it has 4 S at 2.27 to 2.39 Å, where Sr had 4 S at 3.01 to 3.04 Å and 2 Se at 3.08 Å (of which 2 Se are now 3.50 to 3.75 Å away), and lies 0.9 Å off the site, and one S atom has moved 2.3 Å towards the defect's site, and one S and one Se have formed a bond of 2.23 Å. At a charge of −1, with two unpaired electrons and 98% of the atoms' spin on one Co, it has 2 S at 2.33 Å and 1 Se at 2.50 Å, where Sr had 4 S at 3.01 to 3.04 Å and 2 Se at 3.08 Å (of which 1 Se is now 4.03 Å away and 2 S are now 4.00 to 4.12 Å away), and lies 1.3 Å off the site.", "These energies put the crystal 5 meV per atom above its competing phases of other formulas, which is within the functional's error, so it is taken as level with them, which narrows the chemical potentials' range or fixes them.", "At a charge of −1 the defect can capture a hole from the valence-band top, which frees 2.00 eV. The atoms then move, by 10.2 amu^½ Å in mass-weighted distance, and give 0.53 eV to phonons, so the emission peaks at 1.47 eV. Of that relaxation, 0.22 eV is the correction for the cell's size, mostly for the ions' polarisation beyond it. The motion and its forces are only those within the cell. By the forces that set off that motion, the phonons' mean energy is 23 meV, and so the Huang–Rhys factor is 23. That makes the band 0.26 eV wide at half its height in the cold, and 0.40 eV at 300 K. The two states' parabolas cross 1.0 eV up, which is the classical barrier to capture without light. Any error in HSE06's gap passes into these energies. Stiff modes rule the phonons' mean energy, and far softer ones the atoms' motion, so that Huang–Rhys factor can't be trusted. This isn't the light of a transition within Co's own d or f shells, which wasn't calculated. In our tests in GaN, this method's emission peaks were 0.15 to 0.9 eV too low.", "Where Co has a partly filled d or f shell, its levels are less sure, since r²SCAN misplaces such a shell. The spin isn't settled, since with two unpaired electrons the charge of +1 lies only about 0.01 eV higher than with four. That near the valence-band top, and at so high a charge, (+3/+1) may not lie in the gap at all, given the error of the correction for the cell's size.", "With the Fermi level at the valence-band top, the formation energy is 12.60 eV at a charge of −3. By these runs that charge is never stable, and in a larger cell the defect may not keep it.", "The level (+3/+1) lies inside r²SCAN's own valence band, and would leave the gap if it moved with that edge to HSE06's. The level (+1/0) lies inside r²SCAN's own valence band, and would leave the gap if it moved with that edge to HSE06's. Only the nearest neighbours are listed, so longer bonds may be left out. HSE06 often makes so wide a gap too narrow, by a few tenths of an eV or, in the widest, by over 2 eV, so levels may lie further from one edge or both than is given, and one just inside the true gap may be missed. The edges' error also passes into the formation energies of charged states, and of those with a shallow or localised carrier."]}, "run_times": {"this_property": ["Our DFT code, r²SCAN single point, 2 runs (8 atoms): 8 s (48 k-points) and 12 s (200 k-points) on 4 vCPUs (AMD EPYC).", "Our DFT code, r²SCAN single point with band energies, 3 runs (8 atoms, 48 k-points): from 8 s (bands at 15 k-points) to 19 s (bands at 97 k-points) on 4 vCPUs (AMD EPYC), summing to 37 s.", "Our DFT code, HSE06 single point (8 atoms, 48 k-points): 23 s on 16 vCPUs (AMD EPYC).", "Our DFT code, r²SCAN single point with band energies (8 atoms, 80 k-points, bands at 4 k-points): 8 s on 4 vCPUs (AMD EPYC 9R45).", "Our DFT code, r²SCAN DFPT Γ-point phonons, permittivity and Born charges with their ground state (8 atoms, 48 k-points, further k-points of its own for the field's response): 2.2 min on 4 vCPUs (Intel Xeon Platinum 8488C).", "pydefect, finite-size charge corrections, 50 runs: 1 to 3 s each on 4 vCPUs, summing to 1.8 min.", "Its runs, timed or not, include those on the perfect crystal, and any on an element, but not those behind its hull of competing phases."]}}